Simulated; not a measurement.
{"series": "Ag adatoms at a close-packed step of metals' bcc (110) faces", "what_changes": "the substrate's metal", "about": "These values are gathered from the members' own records, and the series may have further members that aren't given here. A pair of members is compared in the methods that have both. The methods disagree on it if two put it in opposite orders, each by more than any stated margin, and it's otherwise too close to tell if one is within that margin. Signs are counted likewise. A percentage is null where the mean size is within the margin. Agreement between methods doesn't show that they're right.", "quantities": [{"quantity": "barrier for hopping along the step's foot, in eV", "methods_and_checks": ["Plane-wave PAW in the DFT code. Sites and paths were searched on a learned potential that was corrected to each member's first method, and were converged in every semilocal one, while any hybrid's values are single points. The steps lie only four to six rows apart, and wider terraces weren't tried. That, the slab's thinness and its k-mesh can each move a small value by a large part of itself. A barrier for hopping is the highest saddle on the lowest route that was found from the adatom's lowest site to a copy of it, less that site's energy. Against 5 measured barriers along steps, r²SCAN+rVV10's median error is 35% (0.27 eV), and against 10 measured Ehrlich–Schwoebel barriers it is 0.15 eV (120% of their mean size), with 0.68 eV the worst. PBEsol's are 39% and 136%, and RPBE's 30% and 98%. Always guessing the median measured value would err by 18% and 0.05 eV (44%), so both miss our marks. It was noticed afterwards that one measured descent probably counts from a trap at the step's brink. Counted so, r²SCAN+rVV10's median error falls to 0.10 eV (85%), which still misses. Real steps have kinks, at which descent can be easier."], "members": [{"member": "V(110)", "note": "Its own record lists a doubt.", "PBEsol": 0.2, "r²SCAN+rVV10": 0.128, "RPBE": 0.157}, {"member": "Fe(110)", "RPBE": 0.143, "r²SCAN+rVV10": 0.183}, {"member": "Nb(110)", "note": "Its own record lists a doubt.", "PBEsol": 0.279, "r²SCAN+rVV10": 0.269, "RPBE": 0.212}, {"member": "Mo(110)", "note": "Its own record lists a doubt.", "r²SCAN+rVV10": 0.219, "PBEsol": 0.224, "RPBE": 0.17}, {"member": "Ta(110)", "note": "Its own record lists a doubt.", "PBEsol": 0.303, "r²SCAN+rVV10": 0.313, "RPBE": 0.235}, {"member": "W(110)", "note": "Its own record lists a doubt.", "r²SCAN+rVV10": 0.235, "PBEsol": 0.238, "RPBE": 0.182}], "agreement": {"margin": 0.02, "RPBE against r²SCAN+rVV10": {"on_each_member's_sign": {"agree": 6, "disagree": 0}, "on_each_pair's_order": {"agree": 12, "disagree": 0, "too_close_to_tell": 3}, "mean_difference": -0.0413, "mean_absolute_difference_as_percent_of_the_mean_size": 22.7, "mean_absolute_difference_in_changes_between_members_as_percent_of_their_mean_size": 49.2}, "PBEsol against r²SCAN+rVV10": {"on_each_member's_sign": {"agree": 5, "disagree": 0}, "on_each_pair's_order": {"agree": 9, "disagree": 0, "too_close_to_tell": 1}, "mean_difference": 0.016, "mean_absolute_difference_as_percent_of_the_mean_size": 8.6, "mean_absolute_difference_in_changes_between_members_as_percent_of_their_mean_size": 40.7}}}, {"quantity": "Ehrlich–Schwoebel barrier, by a hop, in eV", "methods_and_checks": ["Plane-wave PAW in the DFT code. Sites and paths were searched on a learned potential that was corrected to each member's first method, and were converged in every semilocal one, while any hybrid's values are single points. The steps lie only four to six rows apart, and wider terraces weren't tried. That, the slab's thinness and its k-mesh can each move a small value by a large part of itself. An Ehrlich–Schwoebel barrier is the descent's saddle less that of the terrace's hop. Against 5 measured barriers along steps, r²SCAN+rVV10's median error is 35% (0.27 eV), and against 10 measured Ehrlich–Schwoebel barriers it is 0.15 eV (120% of their mean size), with 0.68 eV the worst. PBEsol's are 39% and 136%, and RPBE's 30% and 98%. Always guessing the median measured value would err by 18% and 0.05 eV (44%), so both miss our marks. It was noticed afterwards that one measured descent probably counts from a trap at the step's brink. Counted so, r²SCAN+rVV10's median error falls to 0.10 eV (85%), which still misses. Real steps have kinks, at which descent can be easier."], "members": [{"member": "V(110)", "note": "Its own record lists a doubt.", "PBEsol": 0.596, "r²SCAN+rVV10": 0.834, "RPBE": 0.507}, {"member": "Fe(110)", "RPBE": 0.465, "r²SCAN+rVV10": 0.704}, {"member": "Nb(110)", "note": "Its own record lists a doubt.", "PBEsol": 0.393, "r²SCAN+rVV10": 0.445, "RPBE": 0.265}, {"member": "Mo(110)", "note": "Its own record lists a doubt.", "r²SCAN+rVV10": 0.361, "PBEsol": 0.343, "RPBE": 0.236}, {"member": "Ta(110)", "note": "Its own record lists a doubt.", "PBEsol": 0.399, "r²SCAN+rVV10": 0.441, "RPBE": 0.284}, {"member": "W(110)", "note": "Its own record lists a doubt.", "r²SCAN+rVV10": 0.248, "PBEsol": 0.25, "RPBE": 0.159}], "agreement": {"margin": 0.02, "RPBE against r²SCAN+rVV10": {"on_each_member's_sign": {"agree": 6, "disagree": 0}, "on_each_pair's_order": {"agree": 14, "disagree": 0, "too_close_to_tell": 1}, "mean_difference": -0.186, "mean_absolute_difference_as_percent_of_the_mean_size": 36.8, "mean_absolute_difference_in_changes_between_members_as_percent_of_their_mean_size": 39.2}, "PBEsol against r²SCAN+rVV10": {"on_each_member's_sign": {"agree": 5, "disagree": 0}, "on_each_pair's_order": {"agree": 9, "disagree": 0, "too_close_to_tell": 1}, "mean_difference": -0.0696, "mean_absolute_difference_as_percent_of_the_mean_size": 15.1, "mean_absolute_difference_in_changes_between_members_as_percent_of_their_mean_size": 40.9}}}, {"quantity": "Ehrlich–Schwoebel barrier, by exchange, in eV", "methods_and_checks": ["Plane-wave PAW in the DFT code. Sites and paths were searched on a learned potential that was corrected to each member's first method, and were converged in every semilocal one, while any hybrid's values are single points. The steps lie only four to six rows apart, and wider terraces weren't tried. That, the slab's thinness and its k-mesh can each move a small value by a large part of itself. An Ehrlich–Schwoebel barrier is the descent's saddle less that of the terrace's hop. Against 5 measured barriers along steps, r²SCAN+rVV10's median error is 35% (0.27 eV), and against 10 measured Ehrlich–Schwoebel barriers it is 0.15 eV (120% of their mean size), with 0.68 eV the worst. PBEsol's are 39% and 136%, and RPBE's 30% and 98%. Always guessing the median measured value would err by 18% and 0.05 eV (44%), so both miss our marks. It was noticed afterwards that one measured descent probably counts from a trap at the step's brink. Counted so, r²SCAN+rVV10's median error falls to 0.10 eV (85%), which still misses. Real steps have kinks, at which descent can be easier."], "members": [{"member": "V(110)", "note": "Its own record lists a doubt.", "PBEsol": 0.564, "RPBE": 0.502}, {"member": "Fe(110)", "RPBE": 0.444, "r²SCAN+rVV10": 0.445}, {"member": "Nb(110)", "note": "Its own record lists a doubt.", "PBEsol": 0.89, "r²SCAN+rVV10": 0.882, "RPBE": 0.946}]}, {"quantity": "energy at the step's foot, from the terrace, in eV", "methods_and_checks": ["Plane-wave PAW in the DFT code. Sites and paths were searched on a learned potential that was corrected to each member's first method, and were converged in every semilocal one, while any hybrid's values are single points. The steps lie only four to six rows apart, and wider terraces weren't tried. That, the slab's thinness and its k-mesh can each move a small value by a large part of itself. It is negative where the step's foot binds the adatom more strongly than the terrace does. It wasn't checked against measurements."], "members": [{"member": "V(110)", "note": "Its own record lists a doubt.", "PBEsol": -0.313, "RPBE": -0.143}, {"member": "Fe(110)", "RPBE": -0.181, "r²SCAN+rVV10": -0.244}, {"member": "Nb(110)", "note": "Its own record lists a doubt.", "PBEsol": -0.4, "r²SCAN+rVV10": -0.364, "RPBE": -0.238}, {"member": "Mo(110)", "note": "Its own record lists a doubt.", "r²SCAN+rVV10": -0.467, "PBEsol": -0.475, "RPBE": -0.31}, {"member": "Ta(110)", "note": "Its own record lists a doubt.", "PBEsol": -0.287, "r²SCAN+rVV10": -0.279, "RPBE": -0.129}, {"member": "W(110)", "note": "Its own record lists a doubt.", "r²SCAN+rVV10": -0.381, "PBEsol": -0.398, "RPBE": -0.228}]}, {"quantity": "adsorption energy at the step's foot, in eV", "methods_and_checks": ["Plane-wave PAW in the DFT code. Sites and paths were searched on a learned potential that was corrected to each member's first method, and were converged in every semilocal one, while any hybrid's values are single points. The steps lie only four to six rows apart, and wider terraces weren't tried. That, the slab's thinness and its k-mesh can each move a small value by a large part of itself. An adsorption energy is from the clean slab and the free atom, and is negative where the atom binds. Against 26 measured adsorption energies of metal atoms, nearly all on metals, r²SCAN+rVV10's median error is 26% (0.53 eV; always guessing the measured median gives 15%), and it binds too strongly in 21. That misses our mark of 10%."], "members": [{"member": "V(110)", "note": "Its own record lists a doubt.", "PBEsol": -3.565, "r²SCAN+rVV10": -3.443, "RPBE": -2.643}, {"member": "Fe(110)", "RPBE": -2.424, "r²SCAN+rVV10": -3.38}, {"member": "Nb(110)", "note": "Its own record lists a doubt.", "PBEsol": -3.526, "r²SCAN+rVV10": -3.553, "RPBE": -2.61}, {"member": "Mo(110)", "note": "Its own record lists a doubt.", "r²SCAN+rVV10": -3.472, "PBEsol": -3.457, "RPBE": -2.506}, {"member": "Ta(110)", "note": "Its own record lists a doubt.", "PBEsol": -3.629, "r²SCAN+rVV10": -3.703, "RPBE": -2.699}, {"member": "W(110)", "note": "Its own record lists a doubt.", "r²SCAN+rVV10": -3.54, "PBEsol": -3.519, "RPBE": -2.548}], "agreement": {"margin": 0.02, "all methods": {"on_each_member's_sign": {"agree": 6, "disagree": 0}, "on_each_pair's_order": {"agree": 11, "disagree": 3, "too_close_to_tell": 1}}, "RPBE against r²SCAN+rVV10": {"on_each_member's_sign": {"agree": 6, "disagree": 0}, "on_each_pair's_order": {"agree": 11, "disagree": 3, "too_close_to_tell": 1}, "mean_difference": 0.944, "mean_absolute_difference_as_percent_of_the_mean_size": 26.8, "mean_absolute_difference_in_changes_between_members_as_percent_of_their_mean_size": 58.5}, "PBEsol against r²SCAN+rVV10": {"on_each_member's_sign": {"agree": 5, "disagree": 0}, "on_each_pair's_order": {"agree": 6, "disagree": 3, "too_close_to_tell": 1}, "mean_difference": 0.003, "mean_absolute_difference_as_percent_of_the_mean_size": 1.5, "mean_absolute_difference_in_changes_between_members_as_percent_of_their_mean_size": 67.2}}}]}